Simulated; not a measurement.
{"formula": "AgSiTeO6", "space_group": "C2/c", "property": "magnetic ordering temperature, exchange couplings and magnons", "method": {"name": "r²SCAN fit to collinear orders' energies, with a classical Monte Carlo", "program": "The DFT code and UppASD 6.0.2", "known_error": "Our tests had too few crystals with such spins to give its error."}, "notes": ["These values belong to the calculated collinear order, which may well not be the real one, and another order would have others.", "The couplings are from the energies of collinear orders, with the relaxed crystal held. 19 runs were made, in cells of up to 72 atoms. The k-meshes have 24 to 54 points.", "The magnons are from linear spin-wave theory without anisotropy.", "The Curie–Weiss temperature is much rougher than an ordering temperature, and can have the wrong sign where couplings compete.", "A coupling's neighbours are the number of such pairs that an atom of its first site has, on average.", "With the same couplings, quantum spins S would have mean-field and Curie–Weiss temperatures (S + 1)/S times as large as these classical ones.", "The values leave out spin–orbit coupling.", "The remaining notes are on the crystal's structure and ground state.", "r²SCAN can choose the wrong magnetic order, or give one to a crystal that really has none."], "caution": "The crystal's structure or ground state is in some doubt; see the notes after the results.", "values": {"neel_temperature_K": 67, "mean_field_temperature_K": 107, "curie_weiss_temperature_K": -80, "model_keeps_the_order": true, "magnon_bandwidth_meV": 62, "fastest_magnon_speed_km_per_s": 46, "slowest_magnon_speed_km_per_s": 16, "mean_spins_with_what_they_induce_μB": {"Ag": 1.0}, "chief_couplings": [{"pair": "Ag–Ag", "distance_Å": 4.84, "neighbours": 2, "spins": "opposed", "J_meV": -0.14}, {"pair": "Ag–Ag", "distance_Å": 4.95, "neighbours": 2, "spins": "opposed", "J_meV": -1.3}, {"pair": "Ag–Ag", "distance_Å": 4.95, "neighbours": 2, "spins": "opposed", "J_meV": -0.25}, {"pair": "Ag–Ag", "distance_Å": 6.72, "neighbours": 2, "spins": "opposed", "J_meV": -10.4}, {"pair": "Ag–Ag", "distance_Å": 7.01, "neighbours": 4, "spins": "parallel", "J_meV": 0.9}]}, "structure": {"cell": {"a": 4.928, "b": 8.588, "c": 9.678, "beta": 93.06}, "sites": [["Ag", "4a", 0, 0, 0], ["Si", "4e", 0, 0.3031, 0.25], ["Te", "4e", 0, 0.6387, 0.25], ["O", "8f", 0.1368, 0.4622, 0.3555], ["O", "8f", 0.1818, 0.1618, 0.3582], ["O", "8f", 0.216, 0.213, 0.8521]], "relaxed_in": "r²SCAN", "starting_structure": "a calculated one from the Alexandria database"}, "ground_state": {"method": "r²SCAN", "program": "dft", "energy_above_hull_meV_per_atom": 69, "magnetic_order": "antiferromagnetic", "kind_of_order_is_decided_in_this_method": false}, "notes_on_the_results": {"notes": ["They are fitted to E = −Σ J e·e over pairs of unit vectors, so a positive J favours parallel spins. There are 7 couplings, out to 7.0 Å, which take in those of longer bonds. Of the couplings, 2 are too small to tell from none, and taken as none. The fit misses the energies by 0.13 meV per spin, where those energies span 24 meV per spin. Divalent silver is like divalent copper, for which KCuF₃ came out over four times too warm, and it has hardly been tested here.", "All of one atom's couplings add up to: Ag +27.6 meV. In such a sum each counts as positive where it favours this order. In the model, parallel spins lie 24 meV per spin above this order, with the structure held.", "In the model this order is stable against every small turn, so no spiral, canting or other order lies lower.", "The remaining notes are on the crystal's structure and ground state.", "The crystal's relaxation began in space group P-31c with 18 atoms in the primitive cell, and didn't keep that symmetry.", "The magnetic order is undecided, since the states that were compared may fill their orbitals differently.", "Against the structure on which the magnetic orders were first compared, the lowest one's relaxation strains the crystal by up to 3.0% and shifts atoms by up to 0.28 Å.", "Without a U, the gap in r²SCAN of a compound with moments on an open d shell can be several times too narrow."]}, "run_times": {"this_property": ["r²SCAN single point, 19 runs (spin-polarised): from 12 s (36 atoms, 54 k-points) to 37 s (72 atoms, 3×3×3 k-mesh) on 16 vCPUs (AMD EPYC), summing to 8.2 min.", "UppASD, classical Heisenberg Monte Carlo temperature scan with the model's ground state and spin waves (4 spins and 24 couplings per cell, supercells of some thousands of spins): 19 s on 16 vCPUs (AMD EPYC).", "Together these used 2.3 vCPU-hours."]}}